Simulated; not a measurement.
{"formula": "Sn2GeSi", "space_group": "I-42d", "property": "lattice thermal conductivity", "of": {"temperature_K": 300}, "method": {"name": "the phonons' Boltzmann equation with three-phonon, four-phonon and isotope scattering, and wave-like tunnelling between branches, on forces from r²SCAN", "program": "The DFT code, phono3py 4.13 and FourPhonon 1.3, with our own scripts for the force constants", "known_error": "In our test of r²SCAN near 300 K on 44 crystals that are bonded in three dimensions, it lay typically 13% above single crystals' measured values and 50% above polycrystals', and one in ten was off by a factor of 2."}, "notes": ["Sn and Ge are ordered here on sites with like surroundings, over which a real sample may mix them at random. The conductivity is the ordered model's. Scattering by disorder is left out, so the disordered alloy's may be several times lower, above all where it mixes unlike masses.", "The conductivity is a mean over directions, for the perfect lattice as it is at 0 K, whether or not that survives to this temperature.", "The force constants were fitted to the forces in 140 randomly displaced supercells, with Born charges found by perturbation theory with r²SCAN.", "The strongest bonds set the cubic forces' share, which says little of a loosely held atom.", "The carriers' medians are weighted by the heat that each mode carries, and that of the free path needn't be the product of the other two. These medians follow whichever modes still carry the heat, so more scattering can raise them.", "Branches are counted from the lowest at each wavevector.", "The phonons' mesh has 1,210 wavevectors, and a listed mode's share of the heat is that of all its equivalent wavevectors together. The modes nearest Γ also stand for the longer waves that the mesh misses, so their shares, and those of the lowest frequencies, depend on the mesh. The four-phonon rates are sampled at random, so the lifetime and share of a mode that is scattered mostly that way can be far off.", "The grains' walls are taken to scatter every phonon. The values by axis within one grain have the bulk crystal's tunnelling.", "Wavevectors q are in the reciprocal axes of the conventional cell.", "The values leave out spin–orbit coupling.", "The remaining notes are on the crystal's structure and ground state.", "The ground state's two gaps alone don't show whether spin–orbit coupling has inverted the bands.", "With spin–orbit coupling a gap in r²SCAN is usually too narrow, unless the bands are inverted, so it needn't be nearer the real one than the gap without."], "caution": "The crystal's structure or ground state is in some doubt; see the notes after the results.", "values": {"conductivity_W_per_m_K": 58, "conductivity_by_axis_W_per_m_K": {"a": 59, "b": 59, "c": 57}, "isotopically_pure_conductivity_W_per_m_K": 66, "conductivity_in_100_nm_grains_W_per_m_K": 8.8, "conductivity_by_axis_within_one_100_nm_grain_W_per_m_K": {"a": 9.1, "b": 9.1, "c": 8.2}, "frequency_below_which_heat_is_carried_in_100_nm_grains_cm-1": {"50%": 63, "90%": 122}, "percent_of_heat_by_the_lowest_three_branches_in_100_nm_grains": 50, "lattice_thermal_diffusivity_mm2_per_s": 42, "isochoric_heat_capacity_MJ_per_m3_K": 1.37, "heat_carriers": {"median_free_path_nm": 2000, "median_speed_km_per_s": 2.5, "median_lifetime_ps": 720, "percent_of_heat_capacity_that_carries_half_the_heat": 0.57}, "frequency_below_which_heat_is_carried_cm-1": {"50%": 35, "90%": 66}, "percent_of_heat_by_frequency_cm-1": {"0 to 30": 28, "30 to 40": 34, "40 to 50": 20, "50 to 60": 7, "60 to 70": 2, "70 to 80": 2, "80 to 90": 2, "90 to 100": 2, "over 100": 4}, "percent_of_heat_by_branch": {"1": 30, "2": 31, "3": 28, "4": 1, "5": 1, "6": 1, "7 to 24": 8}, "modes_that_carry_the_most_heat": [{"branch": 3, "at": "q = (1/11, 0, 1/5)", "equivalent_wavevectors": 8, "frequency_cm-1": 35, "speed_km_per_s": 4.5, "lifetime_ps": 1100, "percent_of_heat": 7.6}, {"branch": 3, "at": "q = (1/11, 1/11, 0)", "equivalent_wavevectors": 4, "frequency_cm-1": 34, "speed_km_per_s": 4.6, "lifetime_ps": 1300, "percent_of_heat": 4.3}, {"branch": 3, "at": "q = (1/11, 0, 0)", "equivalent_wavevectors": 4, "frequency_cm-1": 22, "speed_km_per_s": 4.4, "lifetime_ps": 1200, "percent_of_heat": 4.3}, {"branch": 3, "at": "q = (1/11, 1/11, 1/5)", "equivalent_wavevectors": 8, "frequency_cm-1": 44, "speed_km_per_s": 4.8, "lifetime_ps": 490, "percent_of_heat": 3.2}, {"branch": 3, "at": "q = (0, 0, 1/5)", "equivalent_wavevectors": 2, "frequency_cm-1": 24, "speed_km_per_s": 4.3, "lifetime_ps": 1500, "percent_of_heat": 3.1}, {"branch": 1, "at": "q = (2/11, 1/11, 1/5)", "equivalent_wavevectors": 16, "frequency_cm-1": 30, "speed_km_per_s": 2.4, "lifetime_ps": 960, "percent_of_heat": 2.8}, {"branch": 2, "at": "q = (2/11, 1/11, 1/5)", "equivalent_wavevectors": 16, "frequency_cm-1": 31, "speed_km_per_s": 2.1, "lifetime_ps": 1200, "percent_of_heat": 2.7}, {"branch": 2, "at": "q = (2/11, 1/11, 0)", "equivalent_wavevectors": 8, "frequency_cm-1": 32, "speed_km_per_s": 2.7, "lifetime_ps": 1200, "percent_of_heat": 2.4}], "heat_capacity_weighted_anharmonic_linewidth_percent_of_frequency": 0.39, "cubic_forces_at_classical_thermal_displacements_percent_of_harmonic": 16, "four_phonon_percent_of_heat_carrying_phonons_scattering": 21, "tunnelling_percent_of_conductivity": 0}, "structure": {"cell": {"a": 6.071, "c": 12.134}, "sites": [["Sn", "8d", 0.2558, 0.25, 0.125], ["Ge", "4a", 0, 0, 0], ["Si", "4b", 0, 0, 0.5]], "relaxed_in": "r²SCAN", "starting_structure": "a calculated one from the Alexandria database"}, "ground_state": {"method": "r²SCAN", "program": "dft", "energy_above_hull_meV_per_atom": 91, "magnetic_order": "none"}, "notes_on_the_results": {"notes": ["The conductivity would be 28% higher without four-phonon scattering, and unchanged in the relaxation-time approximation.", "Our own correction for the longest sound waves, which phono3py's mesh samples poorly, gives 13% of the conductivity.", "By the fitted force constants, the lowest optical mode at Γ is 62 cm⁻¹, moving the atoms mostly perpendicular to c, with 71% of its kinetic energy on Sn and 24% on Ge; and the lowest mode of the waves that double the cell, at q = (1/2, 1/2, 0), is 50 cm⁻¹, moving the atoms mostly perpendicular to c, with 71% of its kinetic energy on Sn and 23% on Ge.", "A separate calculation of its harmonic spectrum, by frozen waves, found no imaginary mode at its own wavevectors.", "The remaining notes are on the crystal's structure and ground state.", "In r²SCAN, a gap as narrow as this crystal's is often half the real one, or less."]}, "run_times": {"this_property": ["Drawing of randomly displaced supercells: 1 s on 4 vCPUs (AMD EPYC).", "r²SCAN single point, 144 runs: from 11 s (32 atoms, 16 k-points) to 74 s (40 atoms, 60 k-points) on 16 vCPUs (AMD EPYC), summing to 53 min.", "r²SCAN DFPT permittivity and Born charges with their ground state (8 atoms, 200 k-points, further k-points of its own for the field's response): 2.3 min on 16 vCPUs (AMD EPYC).", "phono3py and FourPhonon, phonon Boltzmann transport with three-phonon scattering and randomly sampled four-phonon processes, after a fit of force constants to given forces (8 atoms, 1,210 three-phonon q-points): 3.0 min on 16 vCPUs (Intel Xeon).", "Together these used 16 vCPU-hours."]}}